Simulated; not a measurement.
{"formula": "Ba2Ca2BiSbS", "space_group": "I4mm", "property": "relaxed structure and formation energy", "method": {"name": "r²SCAN+rVV10", "program": "dft", "known_error": "On compounds with a large volume per atom in our tests, it missed measured formation enthalpies by 0.06 eV per atom and volumes by 1.7% on average. Its competing phases and elements may have used one too. Put on one zero, their energies agreed within 0.13 meV per atom in nine of ten, but about one magnetic run in fifty ended in another state."}, "notes": ["A learned potential took the relaxation's first steps, and DFT finished it. No distortion of lower symmetry was looked for, except any that an order of spins or orbitals brings, so the crystal may be unstable against one.", "The values with spin–orbit coupling rest on a further run, with no atom moved. All the others leave it out.", "The hull is built from a list of measured and predicted phases of these elements, in the same method. Most of those were relaxed by a learned potential and then loosely by DFT, which in a few left the potential's cell as it was.", "Without spin–orbit coupling, which lowers free atoms of Tl, Pb, Bi and Po, the cohesive energy is too high.", "A label such as Ba1 counts that element's sites, in the structure's order.", "Our list of phases has no other structure of this formula, so none was compared.", "Its two gaps alone don't show whether spin–orbit coupling has inverted the bands.", "Without spin–orbit coupling, the gap in r²SCAN+rVV10 of a compound of Pb, Bi or Po can be far wider than the real one, as it is in PbTe and Bi₂Te₃.", "With spin–orbit coupling a gap in r²SCAN+rVV10 is usually too narrow, unless the bands are inverted, so it needn't be nearer the real one than the gap without."], "values": {"formation_energy_eV_per_atom": -1.603, "energy_above_hull_meV_per_atom": 0, "cohesive_energy_eV_per_atom": 4.07, "band_gap_eV": 0.8, "gap_is_direct": true, "least_direct_gap_eV": 0.8, "density_g_per_cm3": 4.8, "volume_Å3_per_atom": 35.44, "magnetic_order": "none", "formation_energy_with_spin_orbit_eV_per_atom": -1.594, "band_gap_with_spin_orbit_eV": 0.39, "least_direct_gap_with_spin_orbit_eV": 0.39, "dimensions_of_bonding": 3, "is_polar": true, "nearest_neighbours_Å": {"Ca–S": 2.62, "Ba–S": 3.13, "Ca–Sb": 3.45, "Ca–Bi": 3.51}, "neighbours": {"Ba1": "1 S at 3.13 Å, 1 Bi at 3.61 Å and 4 Sb at 3.80 Å", "Ba2": "1 S at 3.14 Å, 1 Sb at 3.61 Å and 4 Bi at 3.80 Å", "Ca": "2 S at 2.62 Å (179° apart), 2 Sb at 3.45 Å and 2 Bi at 3.51 Å", "Bi": "4 Ca at 3.51 Å and 5 Ba (1 at 3.61 and 4 at 3.80 Å)", "Sb": "4 Ca at 3.45 Å and 5 Ba (1 at 3.61 and 4 at 3.80 Å)", "S": "4 Ca at 2.62 Å and 2 Ba at 3.13 and 3.14 Å [SCa₄Ba₂ octahedron]"}, "shortest_distances_of_other_pairs_Å": {"Ca–Ca": 3.71}, "lowest_mixture_of_other_formulas": [{"formula": "Ba2Ca2Bi2S", "space_group": "I4/mmm", "share_of_atoms": 0.5, "formation_energy_eV_per_atom": -1.566, "structure_is_from": "Alexandria"}, {"formula": "Ba2Ca2Sb2S", "space_group": "I4/mmm", "share_of_atoms": 0.5, "formation_energy_eV_per_atom": -1.641, "structure_is_from": "Alexandria"}], "energy_above_that_mixture_meV_per_atom": 0}, "structure": {"cell": {"a": 5.241, "c": 18.062}, "sites": [["Ba", "2a", 0, 0, 0], ["Ba", "2a", 0, 0, 0.3472], ["Ca", "4b", 0, 0.5, 0.1715], ["Bi", "2a", 0, 0, 0.8003], ["Sb", "2a", 0, 0, 0.5471], ["S", "2a", 0, 0, 0.1733]], "relaxed_in": "r²SCAN+rVV10", "before_relaxation": {"source": "a calculated one from the Open Quantum Materials Database", "space_group": "I4mm", "cell": {"a": 5.282, "c": 18.246}, "sites": [["Ba", "2a", 0, 0, 0], ["Ba", "2a", 0, 0, 0.347], ["Ca", "4b", 0, 0.5, 0.1713], ["Bi", "2a", 0, 0, 0.8], ["Sb", "2a", 0, 0, 0.5478], ["S", "2a", 0, 0, 0.1734]]}}, "notes_on_the_results": {"notes": ["The formation energy is relative to bcc Ba, fcc Ca, rhombohedral Bi, rhombohedral Sb and orthorhombic S₈.", "No moments survive from a start with parallel spins.", "The band gap is direct, at the zone-boundary point k = (0, 0, 1). Here k is in the reciprocal axes of the conventional cell."]}, "run_times": {"relaxation_and_ground_state": ["The learned potential PET-MAD, first guess at the structure, which DFT may not use (7 atoms): 14 s on 4 vCPUs (Intel Xeon).", "r²SCAN+rVV10 single point, 2 runs (7 atoms): 14 s (36 k-points, spin-polarised) and 14 s (75 k-points) on 4 vCPUs (AMD EPYC).", "r²SCAN+rVV10 relaxation (7 atoms, 72 k-points, 6 steps): 25 s on 4 vCPUs (AMD EPYC).", "r²SCAN+rVV10 relaxation (7 atoms, 147 k-points, 2 steps): 12 s on 16 vCPUs (AMD EPYC).", "r²SCAN+rVV10 single point with band energies, 2 runs (7 atoms, 100 k-points): 22 s (bands at 10 k-points) and 29 s (bands at 61 k-points) on 4 vCPUs (AMD EPYC).", "r²SCAN+rVV10+SOC single point with band energies, 2 runs (7 atoms, 75 k-points): 14 s (bands at 9 k-points) and 15 s (with a search for the band edges over many further k-points) on 16 vCPUs (AMD EPYC).", "Together these used 19 vCPU-minutes."]}}